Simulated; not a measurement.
{"about": "The threshold displacement energy is the least kinetic energy that one atom of a crystal has to be given for a defect to be left behind. It decides which ions and electrons damage the crystal in plasma etching, ion implantation and electron microscopy, and it depends strongly on the direction of the kick.", "case": "Al, bonded to 4 As, in AlAs (zinc blende structure), kicked in one direction (random direction 4, along [0.34 0.92 −1], 49° from pointing at a bonded neighbour)", "series": ["Displacing Al, bonded to 4 As, in AlAs (zinc blende structure), as the kick's direction (indexed in cubic axes) changes", "Displacing an atom A, bonded to 4 X, in crystals AX of the zinc blende structure, with the kick's direction fixed (random direction 4, along [0.34 0.92 −1], 49° from pointing at a bonded neighbour), as the crystal changes"], "method": "Born–Oppenheimer molecular dynamics in r²SCAN, in VASP (plane waves to 300 eV, the PAW files Al, As, one mean-value k-point, no spin, and Gaussian smearing of 0.1 eV), in a cell of 144 atoms at the lattice constants of r²SCAN. One atom of the relaxed crystal is given the kick, and our own velocity Verlet integrator moves the atoms on VASP's forces. Friction on the half of the atoms that lie farthest from the kick stands in for the rest of the crystal. A trajectory ends once every atom is back on a site of its own element, though not necessarily its first one, or once the damage has stopped changing. What is left is then relaxed, and counts as damage if an atom is still out of place and the cell lies over 0.5 eV above the perfect one. The kick is raised in strides of 20%, or more while no atom gets far, and the first stride that leaves damage is halved. Where an atom first went over 1.8 bonds and came back, at under two thirds of the threshold, the kicks 9.5% on either side are tried too.", "limits": "The nuclei are classical and start at rest, with no thermal or zero-point motion, which would blur the threshold. The electrons stay in their lowest state without spin, so excited states and doping play no part. The cell as a whole is neutral, though a vacancy and an interstitial in it can take opposite charges. Damage counts as lasting if it's still there at the end, however small the barrier to its healing, so much of it may not survive at room temperature. A stronger kick doesn't always leave more damage, and a narrow window of damage can be missed between the kicks that were tried, or below them.", "tests_of_the_method": "The cell's size, the friction and the rules for ending a trajectory were tested without DFT, on 180 thresholds in eight classical models of Si, diamond, SiC, GaN, CdTe, quartz and MgO, against longer runs in cells of about 4,000 atoms with no friction, and with the damage relaxed in both. Of the thresholds for any damage, 60% were the same and 86% within 20%, but 8% differed by over a factor of 1.5, and those for a vacancy and an interstitial did about as well. In the same models a search in steps of 9.5% found a lower window of damage in a tenth of the cases, a median 30% lower. The PAW files' errors at short range are from two free atoms' energy in r²SCAN, in VASP at 400 eV, less that with all electrons, in PySCF. Of 24 relaxed vacancy–interstitial pairs that were drawn at random (in Al2O3, AlN, GaAs, Ge, MgO, Si3N4, SiC, SiGe, SiO2), and run for 0.5 ps at about 250 K, 24 lasted. ", "lab_check": "In tetrahedral semiconductors this method passed its check against measurements. It sets r²SCAN's least threshold for a vacancy and an interstitial, over 10 to 16 directions, against one study's least threshold for each atom, as measured by irradiation with electrons: Si in Si, 10.4 against 12.9 eV (−19%, Loferski and Rappaport, Phys. Rev. 111, 432 (1958)); Ge in Ge, 9.52 against 14.5 eV (−34%, Loferski and Rappaport, Phys. Rev. 111, 432 (1958)); C in diamond, 31.1 against 35 eV (−11%, Phys. Rev. B 14, 3690 (1976)); C in SiC (3C), 18 against 21 eV (−14%, Limoge, C. R. Physique 9, 370 (2008)); As in GaAs, 10.4 against 10 eV (+4%, Barry et al., IEEE Trans. Nucl. Sci. 37, 1726 (1990)); P in InP, 10.4 against 8 eV (+30%, Massarani and Bourgoin, Phys. Rev. B 34, 2470 (1986)); Ga in GaN, 23.7 against 19 eV (+25%, IEEE Trans. Nucl. Sci. (2002)). The median error is 19%, against a pass mark of 25%. Of the 13 pairs whose measured values differ by a factor of 1.5 or more, 11 are in the right order, against a mark of 80%, and the error in their log ratios is 32% of those ratios' size, against a mark of 50%. Our rule for an empty site was changed after InP's first results had been seen. That is 7 of the 14 atoms that were planned, and the rest were left out for their cost and their little use in chips. Indium in InP wasn't among them, as its two measurements disagree (3 to 4 eV, and 6.7), but our 10.4 eV is at least 55% over both, and with 6.7 the pairs' order would just miss its mark. Our damage may be among any element and has to last only a picosecond or less, whereas a measurement is put down to one element, and sees only defects that last far longer.", "crystal_in_r²SCAN": {"name": "AlAs (zinc blende structure)", "axes_in_which_directions_are_indexed_Å": {"a": [5.676, 0.0, 0.0], "b": [0.0, 5.676, 0.0], "c": [0.0, 0.0, 5.676]}, "volume_per_atom_Å³": 22.86, "masses_Da": {"Al": 26.98, "As": 74.92}, "shortest_distance_between_the_supercell's_images_Å": 16.5, "the_struck_atom's_bonds_Å": {"As": [2.46, 2.46, 2.46, 2.46]}, "the_struck_atom's_Bader_charge": 1.98, "mean_Bader_charges": {"Al": 1.98, "As": -1.98}}, "direction": {"name": "random direction 4, along [0.34 0.92 −1], 49° from pointing at a bonded neighbour", "unit_vector": [0.245, 0.656, -0.714], "atoms_near_its_line": [{"element": "As", "ahead_Å": 0.26, "aside_Å": 2.44}, {"element": "As", "ahead_Å": 0.43, "aside_Å": 2.42}, {"element": "As", "ahead_Å": 1.6, "aside_Å": 1.87}, {"element": "Al", "ahead_Å": 3.89, "aside_Å": 1.0}, {"element": "As", "ahead_Å": 4.15, "aside_Å": 2.22}, {"element": "As", "ahead_Å": 4.32, "aside_Å": 1.87}]}, "threshold_displacement_energy_in_r²SCAN": {"for_any_lasting_damage": {"eV": 9.52, "between_eV": [9.09, 9.95]}, "for_a_vacancy_and_an_interstitial": {"eV": 9.52, "between_eV": [9.09, 9.95]}, "about": "Each is the middle of the two kicks that it lies between. The second needs an empty site: one that is left over when as many sites as possible are each given an atom of their own, within 0.8 of their shortest bond, or 0.65 for an atom of another element that has a nearer site. The second is usually sought up to three times the first, or 153 eV. The first also counts switched bonds and swapped atoms, if they cost over 0.5 eV. Either counts damage among any of the crystal's elements, and not only the struck one."}, "kicks_tried_in_r²SCAN": [{"kick_eV": 6.91, "outcome": "no damage: the crystal healed", "farthest_move_of_the_struck_atom_Å": 2.82, "most_kinetic_energy_of_another_atom_eV": 1.3, "fs": 221, "steps": 65, "drift_in_energy_as_percent_of_the_kick": 0.2}, {"kick_eV": 8.29, "outcome": "no damage: the crystal healed", "farthest_move_of_the_struck_atom_Å": 3.27, "most_kinetic_energy_of_another_atom_eV": 0.7, "fs": 256, "steps": 75, "drift_in_energy_as_percent_of_the_kick": 0.4}, {"kick_eV": 9.09, "outcome": "no damage: the crystal healed", "farthest_move_of_the_struck_atom_Å": 3.67, "most_kinetic_energy_of_another_atom_eV": 1.0, "fs": 298, "steps": 87, "drift_in_energy_as_percent_of_the_kick": -0.3}, {"kick_eV": 9.95, "outcome": "damage (empty sites: 1 Al; atoms between sites or sharing one: 1 Al)", "farthest_move_of_the_struck_atom_Å": 5.08, "most_kinetic_energy_of_another_atom_eV": 0.6, "stored_energy_eV": 5.43, "fs": 612, "steps": 145, "drift_in_energy_as_percent_of_the_kick": 0.7}], "course_of_the_weakest_damaging_kick_in_r²SCAN": {"kick_eV": 9.95, "columns": ["fs", "the struck atom's distance from its site, Å", "its kinetic energy, eV", "the cell's potential energy, eV"], "rows": [[3.99, 0.33, 9.48, 0.47], [5.35, 0.45, 9.16, 0.8], [8.16, 0.67, 8.34, 1.6], [11.12, 0.89, 7.47, 2.41], [15.85, 1.22, 6.54, 3.13], [24.27, 1.75, 5.77, 3.51], [37.57, 2.49, 3.72, 5.24], [55.51, 3.2, 1.62, 6.87], [80.81, 3.81, 0.61, 7.62], [124.64, 4.57, 0.57, 8.27], [183.08, 4.88, 0.27, 7.08], [270.73, 5.05, 0.09, 7.24], [407.08, 4.81, 0.15, 6.93], [606.74, 5.07, 0.07, 6.9]], "highest_potential_energy": {"eV": 8.59, "as_percent_of_the_kick": 86, "fs": 139.2, "the_struck_atom's_distance_from_its_site_Å": 4.82}, "most_kinetic_energy_of_another_atom": {"element": "As", "eV": 0.57, "fs": 197.7}, "closest_approaches_Å": {"Al–Al": 2.46, "Al–As": 2.02, "As–As": 3.21}, "error_of_the_PAW_files_for_two_free_atoms_that_close_as_percent_of_the_kick": "No two atoms came within the range that was tested."}, "what_it_leaves_in_r²SCAN": {"kick_eV": 9.95, "the_struck_atom_ends": "between sites, 4.8 Å from its start", "empty_sites": [{"element": "Al", "from_the_struck_atom's_site_Å": 0.0}], "atoms_out_of_place": 1, "those_atoms": [{"atom": "the struck Al (number 0)", "moved_Å": 4.82, "nearest_site": "As", "from_that_site_Å": 2.43, "from_the_nearest_empty_site_or_its_periodic_image_Å": 4.82, "neighbours_Å": [["As", 2.44], ["As", 2.44], ["As", 2.44], ["As", 2.49], ["Al", 3.0], ["Al", 3.01], ["Al", 3.01]]}], "atoms_that_took_a_like_atom's_site": 0, "stored_energy_eV": 5.43, "stored_as_percent_of_the_kick": 55}, "energies_by_method": {"about": "Single points in VASP, without spin, on the r²SCAN structures from the kick of 9.95 eV, each less the perfect cell's energy in the same method. They show how far the methods agree on the energies behind the threshold, and aren't thresholds themselves.", "potential_energy_of_its_highest_frame": {"r²SCAN": {"eV": 8.59}, "PBEsol": {"eV": 7.26, "percent_over_r²SCAN": -15.5}, "RPBE": {"eV": 7.47, "percent_over_r²SCAN": -13.1}, "HSE06": {"eV": 8.59, "percent_over_r²SCAN": 0.0}, "with_other_settings": {"r²SCAN on four k-points": {"eV": 8.61, "percent_over_r²SCAN": 0.2}}, "the_methods_agree_on_its_sign": true}, "energy_stored_in_the_relaxed_damage": {"r²SCAN": {"eV": 5.43}, "PBEsol": {"eV": 4.61, "percent_over_r²SCAN": -15.1}, "RPBE": {"eV": 4.7, "percent_over_r²SCAN": -13.4}, "HSE06": {"eV": 5.48, "percent_over_r²SCAN": 0.8}, "with_other_settings": {"r²SCAN on four k-points": {"eV": 5.45, "percent_over_r²SCAN": 0.3}}, "the_methods_agree_on_its_sign": true}, "spin": "In r²SCAN, a start from parallel moments on the atoms around the damage finds no lower state with spin."}, "projectiles_from_r²SCAN's_threshold_for_any_damage": {"about": "The least energy with which each could hand a free atom of this element 9.52 eV, in one head-on collision. These aren't a real ion's thresholds: it loses energy on its way in and pushes on several atoms at once, but in a compound can hand on more by way of another element's atom.", "ions_eV": {"H": 68.6, "He": 21.2, "B": 11.7, "F": 9.82, "Ar": 9.89, "As": 12.2, "Xe": 16.8}, "electron_keV": 106.0}, "structures": {"about": "Lengths are in Å, positions are Cartesian, and atoms are counted from 0.", "primitive_cell": {"symbols": ["Al", "As"], "cell": [[0.0, 2.8381, 2.8381], [2.8381, 0.0, 2.8381], [2.8381, 2.8381, 0.0]], "positions": [[0.0, 0.0, 0.0], [1.4191, 1.4191, 1.4191]]}, "struck_atom_of_the_primitive_cell": 0, "supercell_in_primitive_vectors": [[-5, 2, 2], [-2, 5, -1], [2, 1, -5]], "struck_atom_of_the_supercell": {"number": 0, "starts_at": [14.191, -11.352, -2.838]}, "supercell_after_the_kick_of_9.95_eV": {"symbols": ["Al", "As", "Al", "As", "Al", "As", "Al", "As", "Al", "As", "Al", "As", "Al", "As", "Al", "As", "Al", "As", "Al", "As", "Al", "As", "Al", "As", "Al", "As", "Al", "As", "Al", "As", "Al", "As", "Al", "As", "Al", "As", "Al", "As", "Al", "As", "Al", "As", "Al", "As", "Al", "As", "Al", "As", "Al", "As", "Al", "As", "Al", "As", "Al", "As", "Al", "As", "Al", "As", "Al", "As", "Al", "As", "Al", "As", "Al", "As", "Al", "As", "Al", "As", "Al", "As", "Al", "As", "Al", "As", "Al", "As", "Al", "As", "Al", "As", "Al", "As", "Al", "As", "Al", "As", "Al", "As", "Al", "As", "Al", "As", "Al", "As", "Al", "As", "Al", "As", "Al", "As", "Al", "As", "Al", "As", "Al", "As", "Al", "As", "Al", "As", "Al", "As", "Al", "As", "Al", "As", "Al", "As", "Al", "As", "Al", "As", "Al", "As", "Al", "As", "Al", "As", "Al", "As", "Al", "As", "Al", "As", "Al", "As", "Al", "As", "Al", "As"], "cell": [[11.3525, -8.5144, -8.5144], [11.3525, -8.5144, 8.5144], [-11.3525, -8.5144, 8.5144]], "positions": [[16.97, -8.57, -5.62], [15.46, -10.09, -1.54], [14.11, -14.12, -0.07], [15.6, -12.77, 1.39], [14.19, -17.03, 2.83], [15.61, -15.61, 4.26], [17.01, -14.17, 2.81], [18.44, -12.78, 4.25], [14.2, -19.87, 5.68], [15.61, -18.45, 7.09], [8.51, -8.51, -5.68], [9.93, -7.11, -4.25], [8.55, -11.35, -2.84], [9.96, -9.95, -1.42], [11.4, -8.59, -2.92], [12.77, -7.16, -1.41], [8.6, -14.12, -0.07], [9.93, -12.77, 1.44], [11.42, -11.44, -0.08], [12.77, -9.95, 1.39], [8.63, -17.06, 2.87], [9.95, -15.59, 4.28], [11.37, -14.2, 2.82], [12.78, -12.77, 4.25], [14.19, -11.36, 2.8], [15.6, -9.94, 4.24], [8.56, -19.96, 5.77], [9.92, -18.43, 7.1], [11.37, -17.04, 5.69], [12.77, -15.61, 7.11], [14.18, -14.2, 5.67], [15.62, -12.78, 7.1], [8.48, -22.7, 8.51], [9.92, -21.28, 9.93], [5.68, -8.52, -2.84], [7.1, -7.11, -1.42], [2.82, -14.18, -0.01], [4.24, -12.75, 1.4], [5.69, -11.33, 0.0], [7.1, -9.93, 1.42], [8.54, -8.53, -0.02], [9.94, -7.11, 1.41], [2.58, -17.1, 2.9], [4.24, -15.63, 4.28], [5.65, -14.08, 2.87], [7.11, -12.75, 4.29], [8.52, -11.34, 2.83], [9.94, -9.93, 4.26], [11.37, -8.54, 2.81], [12.76, -7.1, 4.25], [5.62, -17.09, 5.94], [7.12, -15.58, 7.12], [8.53, -14.18, 5.7], [9.94, -12.76, 7.11], [11.35, -11.36, 5.67], [12.77, -9.92, 7.1], [5.6, -19.78, 8.47], [7.09, -18.46, 9.94], [8.51, -17.02, 8.56], [9.94, -15.6, 9.95], [-0.01, -11.35, 0.01], [1.41, -9.93, 1.42], [2.84, -8.51, 0.01], [4.24, -7.1, 1.43], [5.67, -5.72, 0.0], [7.12, -4.28, 1.39], [-0.04, -14.2, 2.84], [1.41, -12.78, 4.24], [2.83, -11.33, 2.85], [4.25, -9.92, 4.26], [5.68, -8.51, 2.83], [7.09, -7.1, 4.26], [2.74, -14.14, 5.77], [4.27, -12.78, 7.1], [5.66, -11.33, 5.69], [7.09, -9.93, 7.1], [8.51, -8.52, 5.67], [9.92, -7.09, 7.09], [2.92, -17.11, 8.47], [4.24, -15.62, 9.94], [5.67, -14.2, 8.55], [7.1, -12.77, 9.94], [8.51, -11.34, 8.52], [9.93, -9.94, 9.94], [5.68, -17.03, 11.35], [7.1, -15.61, 12.77], [0.01, -5.67, 0.03], [1.41, -4.26, 1.48], [2.74, -2.94, -0.05], [4.24, -1.44, 1.44], [-2.85, -11.35, 2.84], [-1.41, -9.94, 4.26], [0.02, -8.49, 2.87], [1.42, -7.06, 4.27], [2.92, -5.62, 2.92], [4.11, -4.14, 4.41], [-2.84, -14.2, 5.67], [-1.41, -12.79, 7.09], [0.0, -11.35, 5.69], [1.43, -9.93, 7.09], [2.84, -8.48, 5.68], [4.25, -7.06, 7.09], [5.6, -5.63, 5.59], [7.04, -4.26, 7.1], [0.01, -14.22, 8.5], [1.42, -12.78, 9.93], [2.83, -11.35, 8.52], [4.26, -9.93, 9.93], [5.66, -8.49, 8.5], [7.08, -7.09, 9.93], [2.84, -14.2, 11.35], [4.26, -12.77, 12.77], [5.68, -11.35, 11.35], [7.1, -9.94, 12.78], [2.83, -17.04, 14.17], [4.24, -15.59, 15.59], [-0.04, 0.0, 0.01], [1.4, 1.44, 1.4], [-2.81, -5.66, 2.86], [-1.39, -4.26, 4.27], [0.05, -2.75, 2.92], [1.54, -1.58, 4.41], [-5.69, -11.36, 5.65], [-4.24, -9.96, 7.08], [-2.83, -8.51, 5.66], [-1.42, -7.11, 7.09], [0.07, -5.6, 5.76], [1.53, -4.14, 6.98], [-2.82, -11.38, 8.51], [-1.4, -9.96, 9.92], [0.02, -8.5, 8.52], [1.44, -7.09, 9.93], [-2.84, -14.23, 11.35], [-1.43, -12.78, 12.76], [0.02, -11.37, 11.36], [1.42, -9.94, 12.78], [-0.01, -14.2, 14.19], [1.41, -12.77, 15.6], [-5.66, -5.68, 5.66], [-4.27, -4.26, 7.1], [-5.71, -8.55, 8.4], [-4.29, -7.13, 9.97], [-5.74, -11.61, 11.42], [-4.28, -9.95, 12.79]]}}, "run_times": ["r²SCAN relaxation of the crystal's own cell in VASP (2 atoms): 82 s on 16 vCPUs (AMD EPYC).", "r²SCAN relaxation in VASP (144 atoms): 233 s on 32 vCPUs (Intel Xeon).", "a leg of a r²SCAN trajectory in VASP, 5 runs (144 atoms): 1,874 to 3,628 s each on 32 vCPUs (AMD EPYC, Intel Xeon).", "r²SCAN relaxation after a trajectory, in VASP (144 atoms): 390 s on 32 vCPUs (AMD EPYC).", "single points in VASP (r²SCAN, PBEsol, RPBE), 3 runs (144 atoms): 121 to 150 s each on 32 vCPUs (AMD EPYC, Intel Xeon).", "single point in VASP (r²SCAN), 4 runs (144 atoms): 154 to 389 s each on 32 vCPUs (AMD EPYC, Intel Xeon).", "single points in VASP (r²SCAN, HSE06), 3 runs (144 atoms): 1,013 to 1,263 s each on 32 vCPUs (AMD EPYC, Intel Xeon).", "r²SCAN single point in VASP, with Bader's charges by critic2 (144 atoms): 220 s on 32 vCPUs (AMD EPYC)."]}